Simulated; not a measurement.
{"formula": "Na2Zn(OH)4", "space_group": "P2_1/c", "property": "band gap", "method": {"name": "HSE06, without phonons or spin–orbit coupling, but for the values that name the coupling", "program": "dft"}, "caution": "The crystal's structure or ground state is in some doubt; see the notes after the results.", "structure": {"cell": {"a": 7.775, "b": 6.411, "c": 10.917, "beta": 129.75}, "sites": [["Na", "4e", 0.0084, 0.0607, 0.2825], ["Na", "4e", 0.4852, 0.75, 0.9932], ["Zn", "4e", 0.1845, 0.246, 0.6319], ["O", "4e", 0.1291, 0.7338, 0.9456], ["O", "4e", 0.182, 0.174, 0.9603], ["O", "4e", 0.3283, 0.0228, 0.2895], ["O", "4e", 0.3259, -0.0076, 0.7593], ["H", "4e", 0.2092, 0.6724, 0.0503], ["H", "4e", 0.1827, 0.0233, 0.973], ["H", "4e", 0.2673, 0.602, 0.7253], ["H", "4e", 0.4526, 0.5283, 0.2628]], "relaxed_in": "r²SCAN", "starting_structure": "a measured one from the Crystallography Open Database"}, "values": {"band_gap_eV": 5.21, "gap_type": "direct", "valence_top_at": "Γ", "conduction_bottom_at": "Γ", "least_direct_gap_eV": 5.21, "band_gap_with_spin_orbit_eV": 5.21}, "ground_state": {"method": "r²SCAN", "program": "dft", "energy_above_hull_meV_per_atom": 0, "band_gap_eV": 3.95, "magnetic_order": "none"}, "notes_on_the_results": {"notes": ["Spin–orbit coupling doesn't change the gap in r²SCAN on this structure, and so is taken not to change HSE06's.", "The remaining notes are on the crystal's structure and ground state.", "Its volume ends 5% smaller than in the measured structure from which it began, which is beyond the usual error."], "on_the_method": {"known_error": "In our tests on crystals other than halides to which it gave 4 to 6 eV, HSE06 missed 14 measured band gaps by 0.4 eV on average, nearly always too narrow, and 28 edges of absorption by as much, either way."}}, "run_times": {"this_property": ["HSE06 single point with band energies (44 atoms, 18 k-points, bands at 8 k-points): 46 s on 16 vCPUs (AMD EPYC).", "r²SCAN+SOC single point with band energies (44 atoms, 24 k-points, with a search for the band edges over many further k-points): 29 s on 16 vCPUs (AMD EPYC).", "Together these used 20 vCPU-minutes.", "Of these, the runs added for a study of the band edges with spin–orbit coupling (methods run: r²SCAN+SOC) used 7.7 vCPU-minutes.", "A calculation may also rest on runs that weren't added for it."]}}